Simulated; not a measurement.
{"formula": "CuInCr4S8", "space_group": "F-43m", "property": "piezoelectric response", "method": {"name": "r²SCAN, from the Berry phases and stresses of strained cells, the Born charges and the vibrations at Γ, at 0 K, with those charges from Berry phases, and with the electronic permittivity in PBEsol+U (U = 2.8 eV on Cr), in its magnetic order and averaged over that order's domains", "program": "dft", "known_error": "In our tests of r²SCAN on three crystals like wurtzite, d₃₃ was 2 to 20% from the measured one, and a soft crystal's coefficients, or those whose electrons' and atoms' parts largely cancel, can be much further off; none of those tests was on a magnet."}, "notes": ["The coefficients are the independent ones of one structural domain, in Voigt's notation, with x along a and y in the plane of a and b. e is for a held strain, and d for a free crystal.", "The remaining notes are on the crystal's structure and ground state.", "r²SCAN can choose the wrong magnetic order, or give one to a crystal that really has none."], "caution": "Some of these results are doubtful; see the notes after them.", "values": {"largest_longitudinal_e_C_per_m2": 0.15, "largest_longitudinal_d_pC_per_N": 1.5, "largest_shear_d_pC_per_N": 2.7, "size_of_hydrostatic_d_pC_per_N": 0.0, "largest_longitudinal_g_mV_m_per_N": 13.4, "largest_thickness_coupling_k2_percent": 0.1, "largest_shear_thickness_coupling_k2_percent": 0.3, "largest_clamped_film_e31f_C_per_m2": 0.14, "largest_harvesting_figure_GPa": 0.2, "e_C_per_m2": {"e14": 0.13}, "d_pC_per_N": {"d14": 2.7}, "elastic_constants_GPa": {"C11": 135, "C12": 70.7, "C44": 48.2}}, "structure": {"cell": {"a": 10.073}, "sites": [["Cu", "4a", 0, 0, 0], ["In", "4c", 0.25, 0.25, 0.25], ["Cr", "16e", 0.6304, 0.6304, 0.6304], ["S", "16e", 0.3897, 0.3897, 0.3897], ["S", "16e", 0.8676, 0.8676, 0.8676]], "relaxed_in": "r²SCAN", "starting_structure": "a calculated one from the Materials Cloud three-dimensional crystals database, as copied in the data set Massive Atomic Diversity"}, "ground_state": {"method": "r²SCAN", "program": "dft", "energy_above_hull_meV_per_atom": 0, "magnetic_order": "antiferromagnetic"}, "notes_on_the_results": {"notes": ["Perturbation theory here doesn't take r²SCAN with spin, so the electronic permittivity, on which k² and g rest in part, is PBEsol+U's. HSE06 gave no electronic permittivity. The response to a field didn't converge with the k-points of our usual mesh, and no finer one was run. So PBEsol stood in for HSE06, with a U of 2.8 eV on Cr. In our tests PBEsol+U's value was 8 to 34% above HSE06's in seven magnets, and 81% in one with a narrow gap, so it doesn't compare well with another crystal's in HSE06.", "The longitudinal e is largest in size along [111], at +0.15 C/m². Of that, −0.10 comes from the electrons with the atoms held, and +0.25 from the atoms' shifts, to which the vibration at 107 cm⁻¹ (63% In, 18% S and 12% Cr, by kinetic energy) gives +0.15.", "A plate's most nearly longitudinal thickness vibration has a coupling k² of up to 0.1%, with the plate's normal along [111]. Along it, the static permittivity with the cell held is 13.0, and the stiffness against stretching is 156 GPa. A shear thickness vibration's k² is up to 0.3%, with the normal along [110]. Its motion is along (x, y, z) = (0.00, 0.00, 1.00), with an e of 0.13 C/m² in size and a stiffness at zero field of 48.2 GPa. The static permittivity along that normal is 13.0.", "In a film that its substrate holds in the plane, the transverse coefficient e₃₁,f, which is the charge on its faces for a stretch in the plane, is up to 0.14 C/m² in size, with the film's normal along (x, y, z) = (0.52, 0.52, 0.68). With that normal, e₃₁,f is −0.14 C/m² for a stretch along (x, y, z) = (0.71, −0.71, 0.00), against −0.11 for one across that. Of the −0.14, +0.09 comes from the electrons with the atoms held, and −0.23 from the atoms' shifts, to which the vibration at 107 cm⁻¹ (63% In, 18% S and 12% Cr, by kinetic energy) gives −0.13. The harvesting figure e₃₁,f²/ε is up to 0.2 GPa, with the normal along (x, y, z) = (0.52, 0.52, 0.68), where the film's relative permittivity is 13.0.", "In size, the largest longitudinal d is 1.5 pC/N, along [111]. The largest voltage coefficient g of a plate with electrodes on its faces, which is d over the free crystal's permittivity, both along its normal, is 13.4 mV m/N, along [111]. The largest shear coefficient of any cut is 2.7 pC/N in size, with the field along [001], and the shear in the plane normal to the field. The crystal isn't polar, so an equal pressure on all sides gives no polarisation.", "For comparison, the crystal was relaxed again and calculated wholly in PBEsol, with a U of 2.8 eV on Cr. Its volume there is 1.4% smaller. That gives a largest longitudinal e of 0.17 C/m² and d of 2.0 pC/N. That relaxation, and any run in PBEsol with phonons or Berry phases, count in this record's times, but not in its values.", "The remaining notes are on the crystal's structure and ground state.", "In its magnetic order, a distortion strains the crystal by up to 0.3% and shifts atoms by up to 0.01 Å, which is averaged out in the structure that is given.", "Without a U, the gap in r²SCAN of a compound with moments on an open d shell can be several times too narrow."]}, "run_times": {"this_property": ["r²SCAN finite-difference Γ-point phonons with their ground state (28 atoms, 75 k-points, spin-polarised): 27 min on 16 vCPUs (AMD EPYC).", "r²SCAN single point with Berry-phase polarisation, 22 runs (28 atoms, spin-polarised): from 2.9 min (100 k-points) to 9.8 min (144 k-points) on 16 vCPUs (AMD EPYC), summing to 2.4 h.", "HSE06 single point (28 atoms, 3×3×3 k-mesh, spin-polarised): 7.5 min on 16 vCPUs (Intel Xeon).", "HSE06 DFPT permittivity and Born charges with their ground state (28 atoms, 3×3×3 k-mesh, spin-polarised): 94 min on 32 vCPUs (AMD EPYC).", "PBEsol+U single point, 3 runs (28 atoms, spin-polarised): from 58 s (36 k-points) to 2.1 min (72 k-points) on 4 vCPUs (AMD EPYC), summing to 5.1 min.", "PBEsol+U single point (28 atoms, 128 k-points, spin-polarised): 50 s on 16 vCPUs (AMD EPYC).", "PBEsol+U single point with band energies, 6 runs (28 atoms, 72 k-points, spin-polarised): from 50 s (bands at 5 k-points) to 2.5 min (bands at 45 k-points) on 16 vCPUs, summing to 8.3 min.", "PBEsol+U DFPT permittivity and Born charges with their ground state (28 atoms, 75 k-points, 384-point k-mesh for the field's response in a reduced basis, spin-polarised): 6.4 min on 32 vCPUs (AMD EPYC).", "PBEsol+U relaxation (28 atoms, 36 k-points, spin-polarised, 4 steps): 1.7 min on 16 vCPUs (Intel Xeon).", "PBEsol+U DFPT Γ-point phonons, permittivity and Born charges with their ground state (28 atoms, 75 k-points, 384-point k-mesh for the field's response in a reduced basis, spin-polarised): 50 min on 32 vCPUs (AMD EPYC).", "PBEsol+U single point with Berry-phase polarisation, 5 runs (28 atoms, 245 k-points, spin-polarised): 4.2 to 9.2 min each on 32 vCPUs (AMD EPYC), summing to 33 min.", "Together these used 150 vCPU-hours."]}}